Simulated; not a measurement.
{"formula": "MgCdTe2", "space_group": "Pmc2_1", "property": "point defect", "of": {"defect": "Mg on Cd's site"}, "method": {"name": "HSE06 supercell at one k-point, with the atoms held where r²SCAN+rVV10 left them after a search in PBEsol, and corrected for its size", "program": "VASP 6.6.1, with our DFT code for the band gap and the permittivities, and pydefect 0.10.1 for the correction", "known_error": "This sort of defect wasn't checked systematically, but donors' levels deeper than 0.1 eV were 0.3 eV from measured ones on average, and anion vacancies' 0.5 eV."}, "notes": ["Charges from +2 to −2 were calculated, in a supercell of 48 atoms whose images lie 10.9 Å apart. There, at one mean-value k-point, away from Γ, VASP relaxed 15 defect structures with PBEsol, and then, with r²SCAN+rVV10, the best at each charge that the defect held. A relaxation stops, often at its first step in the second functional, once it is predicted to gain under 4 meV more in the first or 8 meV in the second, and that gain is counted. One that runs out of steps may have up to 50 meV left. The size correction (after Kumagai and Oba) uses a static permittivity of 8.3 to 8.8 by axis.", "An electron that might trap itself beside it wasn't sought. Places off the site weren't searched at a charge of 0, and so small an ion may lie lower at one. Only the nearest neighbours are listed, so longer bonds may be left out.", "The remaining notes are on the crystal's structure and ground state.", "The gap in r²SCAN+rVV10 is typically 20 to 30% too narrow, by our tests.", "With spin–orbit coupling a gap in r²SCAN+rVV10 is usually too narrow, so it needn't be nearer the real one than the gap without."], "caution": "Some of these results are doubtful; see the notes after them.", "values": {"host_band_gap_eV": 2.42, "stable_charges": [0], "transition_levels": []}, "structure": {"cell": {"a": 4.588, "b": 7.908, "c": 7.498}, "sites": [["Mg", "2a", 0, 0.1665, 0], ["Cd", "2b", 0.5, 0.3332, 0.4986], ["Te", "2a", 0, 0.1639, 0.6283], ["Te", "2b", 0.5, 0.3293, 0.1211]], "relaxed_in": "r²SCAN+rVV10", "starting_structure": "a calculated one from the Alexandria database"}, "ground_state": {"method": "r²SCAN+rVV10", "program": "our DFT code", "energy_above_hull_meV_per_atom": 4, "magnetic_order": "none"}, "notes_on_the_results": {"notes": ["VASP then ran HSE06 on one of the defect's structures and on the perfect cell, with the atoms held. Those are the states that were stable in r²SCAN or might become so, and the hybrid hasn't tested any other charge. The valence-band top is the perfect cell's highest level, moved by r²SCAN's step from its k-point to the true top, and the gap of 2.4 eV is HSE06's by our DFT code. These values leave out spin–orbit coupling, which narrows the ground state's gap by 0.25 eV.", "The defect is neutral at every Fermi level, with no level found in the gap. No positive state was found to be stable in the gap. No negative state was found to be stable in the gap.", "Counting from the valence-band top, the study from r²SCAN+rVV10's energies, in the same gap, has no level in the gap.", "At a charge of 0, it has 4 Te at 2.81 Å, where Cd had 4 Te at 2.83 Å.", "HSE06 often makes so wide a gap too narrow, by a few tenths of an eV or, in the widest, by over 2 eV, so levels may lie further from one edge or both than is given, and one just inside the true gap may be missed.", "Another form of this crystal is 1 meV per atom lower, so this one may be unstable to a distortion that this supercell can't hold."]}, "run_times": {"this_property": ["Our DFT code, r²SCAN single point, 2 runs (8 atoms): 8 s (45 k-points) and 16 s (144 k-points) on 4 vCPUs (AMD EPYC).", "Our DFT code, r²SCAN single point with band energies, 3 runs (8 atoms): from 9 s (45 k-points, bands at 4 k-points) to 16 s (45 k-points, bands at 48 k-points) on 4 vCPUs (AMD EPYC), summing to 37 s.", "Our DFT code, HSE06 single point with band energies (8 atoms, 45 k-points, bands at 2 k-points): 67 s on 16 vCPUs (AMD EPYC).", "Our DFT code, r²SCAN DFPT Γ-point phonons, permittivity and Born charges with their ground state (8 atoms, 54 k-points, 128-point k-mesh for the density and further k-points of its own for the field's response): 78 s on 16 vCPUs (AMD EPYC).", "pydefect, finite-size charge corrections, 16 runs: 2 to 3 s each on 4 vCPUs, summing to 35 s.", "Its runs, timed or not, include those on the perfect crystal, and the semilocal search for the defect's structures."]}}